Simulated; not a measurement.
{"formula": "Ti4Co2Al5", "space_group": "P2/m", "property": "relaxed structure and formation energy", "method": {"name": "r²SCAN", "program": "dft", "known_error": "On magnetic metals in our tests, it missed measured formation enthalpies by 0.08 eV per atom and volumes by 2% on average. Its competing phases and elements may have used any of our builds. Put on one zero, their energies agreed within 0.13 meV per atom in nine of ten, but about one magnetic run in fifty ended in another state."}, "notes": ["A learned potential took the relaxation's first steps, and DFT finished it. No distortion of lower symmetry was looked for, except any that an order of spins or orbitals brings, so the crystal may be unstable against one.", "The hull is built from a list of measured and predicted phases of these elements, in the same method. Most of those were relaxed by a learned potential and then loosely by DFT, which in a few left the potential's cell as it was.", "In our tests the cohesive energies of 22 transition metals missed by 0.4 eV per atom on average, and a compound carries its elements' errors in proportion.", "The states at the Fermi level are averaged over about 0.1 eV.", "A label such as Ti1 counts that element's sites, in the structure's order.", "The formation energy is relative to ω-Ti (lower in r²SCAN than its usual form), ferromagnetic fcc Co (lower in r²SCAN than its usual form) and fcc Al.", "Our list of phases has no other structure of this formula, so none was compared.", "r²SCAN puts the magnetic metals Cr, Fe and Co too low in energy beside many of their compounds, so one that has been made can seem unstable, most of all where that element is among its competing phases. In our tests, the formation energies of CoSb, Co₂P, Zr₂Co, HfCo₂, FeGe, FeSi and Cr₃Si lay about 0.1 to 0.2 eV per atom above measured ones, but those of Pt's alloys with Cr or Fe (CrPt₃, FePt, FePt₃ and Fe₃Pt) lay about as far below.", "r²SCAN can give a metal moments that are too large, or that the real one lacks, and can choose the wrong order."], "structure": {"cell": {"a": 6.807, "b": 2.952, "c": 8.4, "beta": 94.61}, "sites": [["Ti", "2m", 0.2851, 0, 0.562], ["Ti", "2m", 0.3175, 0, 0.1434], ["Co", "2n", 0.4221, 0.5, 0.3602], ["Al", "1b", 0, 0.5, 0], ["Al", "2n", 0.0425, 0.5, 0.3279], ["Al", "2n", 0.3364, 0.5, 0.8557]], "relaxed_in": "r²SCAN", "before_relaxation": {"source": "a calculated one from the Open Quantum Materials Database", "space_group": "P2/m", "cell": {"a": 6.842, "b": 2.959, "c": 8.372, "beta": 94.63}, "sites": [["Ti", "2m", 0.2867, 0, 0.5637], ["Ti", "2m", 0.3132, 0, 0.1476], ["Co", "2n", 0.4192, 0.5, 0.3613], ["Al", "1b", 0, 0.5, 0], ["Al", "2n", 0.0399, 0.5, 0.3298], ["Al", "2n", 0.342, 0.5, 0.8594]]}}, "values": {"formation_energy_eV_per_atom": -0.404, "energy_above_hull_meV_per_atom": 106, "cohesive_energy_eV_per_atom": 4.6, "band_gap_eV": 0.0, "states_at_fermi_level_per_eV_per_atom": 0.37, "unenhanced_sommerfeld_coefficient_mJ_per_K2_per_mol_of_atoms": 0.87, "density_g_per_cm3": 4.39, "volume_Å3_per_atom": 15.29, "magnetic_order": "antiferromagnetic", "kind_of_order_is_decided_in_this_method": true, "net_moment_μB_per_formula_unit": 0.0, "dimensions_of_bonding": 3, "is_polar": false, "nearest_neighbours_Å": {"Ti–Co": 2.41, "Co–Al": 2.54, "Al–Al": 2.68}, "neighbours": {"Ti1": "4 Co (2 at 2.48 and 2 at 2.52 Å), 6 Al (4 at 2.87 and 2 at 2.89 Å) and 3 Ti (2 at 2.95 and 1 at 3.18 Å)", "Ti2": "2 Co at 2.41 Å (76° apart), 8 Al at 2.78 to 2.92 Å and 2 Ti at 2.95 Å", "Co": "6 Ti (2 at 2.41, 2 at 2.48 and 2 at 2.52 Å), 1 Co at 2.50 Å and 2 Al at 2.54 and 2.58 Å", "Al1": "6 Al (2 at 2.68, 2 at 2.75 and 2 at 2.95 Å) and 4 Ti at 2.81 Å", "Al2": "1 Co at 2.58 Å, 5 Al at 2.75 to 2.99 Å and 6 Ti (2 at 2.87, 2 at 2.89 and 2 at 2.92 Å)", "Al3": "1 Co at 2.54 Å, 5 Al at 2.68 to 3.16 Å and 6 Ti (2 at 2.78, 2 at 2.84 and 2 at 2.87 Å)"}, "lowest_mixture_of_other_formulas": [{"formula": "TiAl", "space_group": "P4/mmm", "share_of_atoms": 0.364, "formation_energy_eV_per_atom": -0.444, "structure_is_from": "the Materials Project"}, {"formula": "Co2TiAl", "space_group": "Fm-3m", "share_of_atoms": 0.364, "formation_energy_eV_per_atom": -0.604, "structure_is_from": "the Materials Project"}, {"formula": "TiAl2", "space_group": "I4_1/amd", "share_of_atoms": 0.273, "formation_energy_eV_per_atom": -0.471, "structure_is_from": "the Materials Project"}], "energy_above_that_mixture_meV_per_atom": 106}, "run_times": {"relaxation_and_ground_state": ["The learned potential PET-OMat, first guess at the structure, which DFT may not use (11 atoms): 10 s on 4 vCPUs (AMD EPYC).", "r²SCAN single point, 2 runs (11 atoms): 20 s (60 k-points, spin-polarised) and 20 s (270 k-points, light settings) on 4 vCPUs (Intel Xeon).", "r²SCAN single point, 18 runs (spin-polarised): from 6 s (11 atoms, 280 k-points, light settings) to 2.0 min (22 atoms, 288 k-points) on 16 vCPUs, summing to 8.0 min.", "r²SCAN relaxation, 3 runs (spin-polarised): from 33 s (11 atoms, 240 k-points, 6 steps) to 2.1 min (22 atoms, 288 k-points, 5 steps) on 16 vCPUs, summing to 3.5 min.", "r²SCAN single point, 8 runs (22 atoms, spin-polarised, light settings): from 25 s (150 k-points) to 79 s (147 k-points) on 16 vCPUs, summing to 5.9 min.", "r²SCAN single point with band energies (22 atoms, 288 k-points, bands at 212 k-points, spin-polarised): 34 s on 16 vCPUs (AMD EPYC).", "Together these used 4.8 vCPU-hours."]}}